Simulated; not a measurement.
{"material": "amorphous In₀.₅Mg₀.₅O₀.₇₆N₀.₃₃ on GaN", "family": "amorphous insulators on GaN and silicon carbide", "design": {"channel": "GaN", "host": "Mg", "guest": "In", "share": 0.5, "nitrogen": 0.3}, "what": "one periodic stack of amorphous In₀.₅Mg₀.₅O₀.₇₆N₀.₃₃ and GaN(0001), with two interfaces", "formula": "Ga120In33Mg33H18N143O57", "method": "Quenched from the melt with the learned potential PET-MAD, and partly relaxed in r²SCAN with the channel's inner planes held. The barriers use this stack's line-up, HSE06 edges for the channel, and dielectric-dependent PBE0 edges for the vibrating glass. The channel is two mirrored halves, whose backs are capped with hydrogen and face each other across a gap.", "check_against_measurements": {"summary": "Barriers for holes were compared with 18 photoemission values from three groups, mostly of simple oxides on GaN. A change of insulator within one group's values was 0.63 eV off, against 1.03 eV for predicting no change, but among the metal oxides alone it was hardly better than predicting no change. Barriers for electrons failed the same check (1.6 eV off, no better than no change), and oxynitrides, the interface's own dipole and the other properties are unchecked.", "properties": {"barrier for holes": {"bar": "missed, with an error in a change of 0.63 eV, where 0.5 was allowed and predicting no change gives 1.03", "least_change_taken_as_resolved": "0.65 eV"}}, "failed": {"barrier for electrons": "an error in a change of 1.63 eV, against a bar of 0.50 and 1.60 for predicting no change"}}, "known_limit": "Against 12 measured cases on GaN and SiC, ten of this method's conduction edges were within about 0.8 eV, as often high as low. MgO's was about 3 eV too low, and that of an oxide of Al and Ti 1.5 eV too high. So a change in the barrier for electrons between insulators was no better than predicting none.", "caveats": ["By our own rule, a cell is partly crystallised if its cations' strongest Bragg peak is over half a perfect crystal's. Glassy ones have 0.15 to 0.4 of it, and some lie between.", "The hybrid's gaps of these glasses can miss those of real films by about 2 eV either way. Silica's is 9.9 eV against a measured 8.9 (Afanas'ev and Stesmans, 2000), and MgO's barriers on GaN are 2.3 eV for holes and 0.1 for electrons, against a measured 1.2 and 2.8 (Supardan and colleagues, 2019)."], "why_null": "On GaN, this method put the conduction edge about 3 eV too low for MgO, and 1.5 eV too high for an oxide of Al and Ti, so it gives no barrier for electrons for insulators like those.", "against_photoemission": "This very pair wasn't compared. In the check's MgO on GaN, the insulator's conduction edge over the channel's valence edge is 2.91 eV below one group's measured value, and the barrier for holes is 1.12 eV above one group's measured value. Nitrogen moves the valence edge, and this design may miss by another amount.", "quench_ps": 14.1, "partly_crystallised": false, "strongest_bragg_peak_of_the_cations": 0.245, "barriers_ev": {"electrons": null, "holes": 0.022}, "r2scan_gap_at_one_k_point_ev": 1.439, "largest_force_left_ev_angstrom": 0.114, "structure_from_learned_potential": {"lattice_angstrom": [[9.567, 5.524, 0.0], [-9.567, 5.524, 0.0], [0.0, 0.0, 49.55]], "sites_fractional": [["Ga", 0.9994, 0.5008, 0.5675], ["Ga", 0.1684, 0.8353, 0.5667], ["Ga", 0.9998, 0.9982, 0.5652], ["Ga", 0.168, 0.333, 0.5583], ["Ga", 0.3374, 0.6667, 0.5686], ["Ga", 0.3313, 0.1673, 0.5655], ["Ga", 0.505, 0.5036, 0.5666], ["Ga", 0.6661, 0.8343, 0.5664], ["Ga", 0.4991, 0.9991, 0.5673], ["Ga", 0.6652, 0.331, 0.5673], ["Ga", 0.8358, 0.665, 0.5653], ["Ga", 0.8336, 0.1675, 0.567], ["N", 0.1684, 0.6655, 0.5545], ["N", 0.3337, 0.0019, 0.5535], ["N", 0.1643, 0.1649, 0.5516], ["N", 0.3364, 0.5004, 0.5534], ["N", 0.4989, 0.8319, 0.5532], ["N", 0.5003, 0.3349, 0.5534], ["N", 0.6694, 0.6684, 0.5531], ["N", 0.8339, 0.0018, 0.5534], ["N", 0.6678, 0.1662, 0.5534], ["N", 0.8334, 0.4967, 0.5533], ["N", 0.0012, 0.8326, 0.5526], ["N", 0.0006, 0.335, 0.5537], ["Ga", 0.1672, 0.6666, 0.5148], ["Ga", 0.3337, 0.9998, 0.5141], ["Ga", 0.1664, 0.1644, 0.5124], ["Ga", 0.3364, 0.503, 0.5133], ["Ga", 0.5, 0.8335, 0.5143], ["Ga", 0.5007, 0.3338, 0.5141], ["Ga", 0.6674, 0.6674, 0.5139], ["Ga", 0.8329, 0.0001, 0.5141], ["Ga", 0.6662, 0.1663, 0.5143], ["Ga", 0.833, 0.4992, 0.514], ["Ga", 0.0004, 0.8328, 0.5137], ["Ga", 0.9975, 0.3335, 0.5133], ["N", 0.0, 0.5, 0.5009], ["N", 0.1667, 0.8333, 0.5009], ["N", 0.0, 0.0, 0.5009], ["N", 0.1667, 0.3333, 0.5009], ["N", 0.3333, 0.6667, 0.5009], ["N", 0.3333, 0.1667, 0.5009], ["N", 0.5, 0.5, 0.5009], ["N", 0.6667, 0.8333, 0.5009], ["N", 0.5, 0.0, 0.5009], ["N", 0.6667, 0.3333, 0.5009], ["N", 0.8333, 0.6667, 0.5009], ["N", 0.8333, 0.1667, 0.5009], ["Ga", 0.0, 0.5, 0.4614], ["Ga", 0.1667, 0.8333, 0.4614], ["Ga", 0.0, 0.0, 0.4614], ["Ga", 0.1667, 0.3333, 0.4614], ["Ga", 0.3333, 0.6667, 0.4614], ["Ga", 0.3333, 0.1667, 0.4614], ["Ga", 0.5, 0.5, 0.4614], ["Ga", 0.6667, 0.8333, 0.4614], ["Ga", 0.5, 0.0, 0.4614], ["Ga", 0.6667, 0.3333, 0.4614], ["Ga", 0.8333, 0.6667, 0.4614], ["Ga", 0.8333, 0.1667, 0.4614], ["N", 0.1667, 0.6667, 0.4485], ["N", 0.3333, 1.0, 0.4485], ["N", 0.1667, 0.1667, 0.4485], ["N", 0.3333, 0.5, 0.4485], ["N", 0.5, 0.8333, 0.4485], ["N", 0.5, 0.3333, 0.4485], ["N", 0.6667, 0.6667, 0.4485], ["N", 0.8333, 1.0, 0.4485], ["N", 0.6667, 0.1667, 0.4485], ["N", 0.8333, 0.5, 0.4485], ["N", 0.0, 0.8333, 0.4485], ["N", 1.0, 0.3333, 0.4485], ["Ga", 0.1667, 0.6667, 0.409], ["Ga", 0.3333, 1.0, 0.409], ["Ga", 0.1667, 0.1667, 0.409], ["Ga", 0.3333, 0.5, 0.409], ["Ga", 0.5, 0.8333, 0.409], ["Ga", 0.5, 0.3333, 0.409], ["Ga", 0.6667, 0.6667, 0.409], ["Ga", 0.8333, 1.0, 0.409], ["Ga", 0.6667, 0.1667, 0.409], ["Ga", 0.8333, 0.5, 0.409], ["Ga", 0.0, 0.8333, 0.409], ["Ga", 1.0, 0.3333, 0.409], ["N", 0.0, 0.5, 0.3961], ["N", 0.1667, 0.8333, 0.3961], ["N", 0.0, 0.0, 0.3961], ["N", 0.1667, 0.3333, 0.3961], ["N", 0.3333, 0.6667, 0.3961], ["N", 0.3333, 0.1667, 0.3961], ["N", 0.5, 0.5, 0.3961], ["N", 0.6667, 0.8333, 0.3961], ["N", 0.5, 0.0, 0.3961], ["N", 0.6667, 0.3333, 0.3961], ["N", 0.8333, 0.6667, 0.3961], ["N", 0.8333, 0.1667, 0.3961], ["Ga", 0.0, 0.5, 0.3566], ["Ga", 0.1667, 0.8333, 0.3566], ["Ga", 0.0, 0.0, 0.3566], ["Ga", 0.1667, 0.3333, 0.3566], ["Ga", 0.3333, 0.6667, 0.3566], ["Ga", 0.3333, 0.1667, 0.3566], ["Ga", 0.5, 0.5, 0.3566], ["Ga", 0.6667, 0.8333, 0.3566], ["Ga", 0.5, 0.0, 0.3566], ["Ga", 0.6667, 0.3333, 0.3566], ["Ga", 0.8333, 0.6667, 0.3566], ["Ga", 0.8333, 0.1667, 0.3566], ["N", 0.1667, 0.6667, 0.3437], ["N", 0.3333, 1.0, 0.3437], ["N", 0.1667, 0.1667, 0.3437], ["N", 0.3333, 0.5, 0.3437], ["N", 0.5, 0.8333, 0.3437], ["N", 0.5, 0.3333, 0.3437], ["N", 0.6667, 0.6667, 0.3437], ["N", 0.8333, 1.0, 0.3437], ["N", 0.6667, 0.1667, 0.3437], ["N", 0.8333, 0.5, 0.3437], ["N", 0.0, 0.8333, 0.3437], ["N", 1.0, 0.3333, 0.3437], ["H", 0.3333, 1.0, 0.3231], ["H", 0.1667, 0.1667, 0.3231], ["H", 0.3333, 0.5, 0.3231], ["H", 0.5, 0.8333, 0.3231], ["H", 0.6667, 0.6667, 0.3231], ["H", 0.6667, 0.1667, 0.3231], ["H", 0.8333, 0.5, 0.3231], ["H", 0.0, 0.8333, 0.3231], ["H", 1.0, 0.3333, 0.3231], ["Ga", 0.0092, 0.5006, 0.0007], ["Ga", 0.1684, 0.8317, 0.9998], ["Ga", 0.998, 0.9981, 0.0025], ["Ga", 0.1753, 0.3256, 0.0035], ["Ga", 0.3406, 0.6619, 0.001], ["Ga", 0.3343, 0.1798, 0.0029], ["Ga", 0.4832, 0.4985, 0.9991], ["Ga", 0.6685, 0.8342, 0.999], ["Ga", 0.4988, 0.9988, 0.9977], ["Ga", 0.6708, 0.3359, 0.9979], ["Ga", 0.8323, 0.6645, 0.9984], ["Ga", 0.8314, 0.1666, 0.996], ["N", 0.1755, 0.669, 0.013], ["N", 0.3337, 0.0062, 0.0117], ["N", 0.1612, 0.1572, 0.0164], ["N", 0.3274, 0.494, 0.0163], ["N", 0.5033, 0.8361, 0.013], ["N", 0.5082, 0.3419, 0.0125], ["N", 0.6627, 0.6617, 0.0107], ["N", 0.8319, 0.0017, 0.0127], ["N", 0.6667, 0.1677, 0.0115], ["N", 0.8381, 0.5016, 0.012], ["N", 0.9974, 0.8286, 0.0125], ["N", 0.0036, 0.3276, 0.0116], ["Ga", 0.1682, 0.6669, 0.0523], ["Ga", 0.3341, 0.0006, 0.0518], ["Ga", 0.1659, 0.1654, 0.0545], ["Ga", 0.3334, 0.4999, 0.0543], ["Ga", 0.501, 0.8345, 0.052], ["Ga", 0.5027, 0.3355, 0.0522], ["Ga", 0.6661, 0.6661, 0.0514], ["Ga", 0.8324, 0.001, 0.052], ["Ga", 0.6668, 0.1666, 0.0511], ["Ga", 0.8334, 0.5001, 0.0517], ["Ga", 0.9996, 0.8322, 0.0522], ["Ga", 0.9994, 0.3315, 0.0518], ["N", 0.0, 0.5, 0.0653], ["N", 0.1667, 0.8333, 0.0653], ["N", 0.0, 0.0, 0.0653], ["N", 0.1667, 0.3333, 0.0653], ["N", 0.3333, 0.6667, 0.0653], ["N", 0.3333, 0.1667, 0.0653], ["N", 0.5, 0.5, 0.0653], ["N", 0.6667, 0.8333, 0.0653], ["N", 0.5, 0.0, 0.0653], ["N", 0.6667, 0.3333, 0.0653], ["N", 0.8333, 0.6667, 0.0653], ["N", 0.8333, 0.1667, 0.0653], ["Ga", 0.0, 0.5, 0.1048], ["Ga", 0.1667, 0.8333, 0.1048], ["Ga", 0.0, 0.0, 0.1048], ["Ga", 0.1667, 0.3333, 0.1048], ["Ga", 0.3333, 0.6667, 0.1048], ["Ga", 0.3333, 0.1667, 0.1048], ["Ga", 0.5, 0.5, 0.1048], ["Ga", 0.6667, 0.8333, 0.1048], ["Ga", 0.5, 0.0, 0.1048], ["Ga", 0.6667, 0.3333, 0.1048], ["Ga", 0.8333, 0.6667, 0.1048], ["Ga", 0.8333, 0.1667, 0.1048], ["N", 0.1667, 0.6667, 0.1178], ["N", 0.3333, 1.0, 0.1178], ["N", 0.1667, 0.1667, 0.1178], ["N", 0.3333, 0.5, 0.1178], ["N", 0.5, 0.8333, 0.1178], ["N", 0.5, 0.3333, 0.1178], ["N", 0.6667, 0.6667, 0.1178], ["N", 0.8333, 1.0, 0.1178], ["N", 0.6667, 0.1667, 0.1178], ["N", 0.8333, 0.5, 0.1178], ["N", 0.0, 0.8333, 0.1178], ["N", 1.0, 0.3333, 0.1178], ["Ga", 0.1667, 0.6667, 0.1572], ["Ga", 0.3333, 1.0, 0.1572], ["Ga", 0.1667, 0.1667, 0.1572], ["Ga", 0.3333, 0.5, 0.1572], ["Ga", 0.5, 0.8333, 0.1572], ["Ga", 0.5, 0.3333, 0.1572], ["Ga", 0.6667, 0.6667, 0.1572], ["Ga", 0.8333, 1.0, 0.1572], ["Ga", 0.6667, 0.1667, 0.1572], ["Ga", 0.8333, 0.5, 0.1572], ["Ga", 0.0, 0.8333, 0.1572], ["Ga", 1.0, 0.3333, 0.1572], ["N", 0.0, 0.5, 0.1702], ["N", 0.1667, 0.8333, 0.1702], ["N", 0.0, 0.0, 0.1702], ["N", 0.1667, 0.3333, 0.1702], ["N", 0.3333, 0.6667, 0.1702], ["N", 0.3333, 0.1667, 0.1702], ["N", 0.5, 0.5, 0.1702], ["N", 0.6667, 0.8333, 0.1702], ["N", 0.5, 0.0, 0.1702], ["N", 0.6667, 0.3333, 0.1702], ["N", 0.8333, 0.6667, 0.1702], ["N", 0.8333, 0.1667, 0.1702], ["Ga", 0.0, 0.5, 0.2097], ["Ga", 0.1667, 0.8333, 0.2097], ["Ga", 0.0, 0.0, 0.2097], ["Ga", 0.1667, 0.3333, 0.2097], ["Ga", 0.3333, 0.6667, 0.2097], ["Ga", 0.3333, 0.1667, 0.2097], ["Ga", 0.5, 0.5, 0.2097], ["Ga", 0.6667, 0.8333, 0.2097], ["Ga", 0.5, 0.0, 0.2097], ["Ga", 0.6667, 0.3333, 0.2097], ["Ga", 0.8333, 0.6667, 0.2097], ["Ga", 0.8333, 0.1667, 0.2097], ["N", 0.1667, 0.6667, 0.2226], ["N", 0.3333, 1.0, 0.2226], ["N", 0.1667, 0.1667, 0.2226], ["N", 0.3333, 0.5, 0.2226], ["N", 0.5, 0.8333, 0.2226], ["N", 0.5, 0.3333, 0.2226], ["N", 0.6667, 0.6667, 0.2226], ["N", 0.8333, 1.0, 0.2226], ["N", 0.6667, 0.1667, 0.2226], ["N", 0.8333, 0.5, 0.2226], ["N", 0.0, 0.8333, 0.2226], ["N", 1.0, 0.3333, 0.2226], ["H", 0.3333, 1.0, 0.2432], ["H", 0.1667, 0.1667, 0.2432], ["H", 0.3333, 0.5, 0.2432], ["H", 0.5, 0.8333, 0.2432], ["H", 0.6667, 0.6667, 0.2432], ["H", 0.6667, 0.1667, 0.2432], ["H", 0.8333, 0.5, 0.2432], ["H", 0.0, 0.8333, 0.2432], ["H", 1.0, 0.3333, 0.2432], ["In", 0.2794, 0.2003, 0.8394], ["N", 0.1922, 0.1358, 0.7992], ["Mg", 0.2274, 0.8487, 0.8446], ["O", 0.8831, 0.6386, 0.7077], ["Mg", 0.0104, 0.4611, 0.8212], ["In", 0.3564, 0.5255, 0.6337], ["O", 0.405, 0.4093, 0.8277], ["O", 0.5216, 0.1733, 0.8319], ["In", 0.3951, 0.0986, 0.7946], ["O", 0.0216, 0.0243, 0.9653], ["In", 0.2676, 0.9181, 0.6714], ["O", 0.033, 0.8859, 0.7511], ["In", 0.5605, 0.0482, 0.8644], ["O", 0.2279, 0.0128, 0.8618], ["O", 0.5202, 0.5216, 0.6043], ["O", 0.4034, 0.8459, 0.8512], ["Mg", 0.8474, 0.0025, 0.6209], ["O", 0.8707, 0.142, 0.6978], ["Mg", 0.9963, 0.8331, 0.6203], ["N", 0.4821, 0.9765, 0.9597], ["In", 0.0573, 0.7837, 0.7889], ["Mg", 0.8901, 0.7384, 0.6734], ["In", 0.7722, 0.133, 0.7861], ["In", 0.4937, 0.7976, 0.9447], ["Mg", 0.5153, 0.3628, 0.7464], ["Mg", 0.8614, 0.5107, 0.9467], ["Mg", 0.7438, 0.9409, 0.7224], ["N", 0.8273, 0.1677, 0.9571], ["O", 0.157, 0.8162, 0.9631], ["O", 0.0159, 0.5037, 0.9643], ["O", 0.5299, 0.68, 0.6635], ["O", 0.3113, 0.3057, 0.9758], ["O", 0.1551, 0.8311, 0.6036], ["N", 0.2467, 0.5287, 0.8682], ["O", 0.5843, 0.4433, 0.7082], ["Mg", 0.1838, 0.585, 0.75], ["O", 0.1537, 0.487, 0.6484], ["O", 0.3704, 0.3009, 0.8794], ["In", 0.4234, 0.7176, 0.8835], ["O", 0.5045, 0.9967, 0.6036], ["Mg", 0.8418, 0.4531, 0.7615], ["O", 0.5529, 0.0247, 0.7828], ["N", 0.347, 0.6667, 0.6065], ["N", 0.209, 0.0196, 0.9199], ["N", 0.5231, 0.7119, 0.8029], ["Mg", 0.3642, 0.1287, 0.8922], ["In", 0.7463, 0.3676, 0.8885], ["N", 0.9324, 0.4571, 0.9114], ["N", 0.8472, 0.0708, 0.7541], ["Mg", 0.5565, 0.5217, 0.6743], ["Mg", 0.1587, 0.1302, 0.6267], ["In", 0.4583, 0.9685, 0.7395], ["O", 0.8542, 0.3226, 0.8505], ["O", 0.6827, 0.7603, 0.7449], ["N", 0.259, 0.8835, 0.8038], ["O", 0.3705, 0.7537, 0.7572], ["O", 0.9926, 0.4923, 0.6058], ["Mg", 0.5139, 0.8496, 0.6227], ["O", 0.8375, 0.3461, 0.7945], ["Mg", 0.7361, 0.8233, 0.8853], ["Mg", 0.6917, 0.6056, 0.7965], ["N", 0.5692, 0.1702, 0.8993], ["In", 0.6708, 0.1105, 0.6815], ["N", 0.5646, 0.9338, 0.7074], ["N", 0.7069, 0.9805, 0.8669], ["O", 0.0084, 0.9999, 0.6019], ["Mg", 0.7282, 0.626, 0.7304], ["O", 0.3246, 0.7766, 0.6594], ["Mg", 0.6949, 0.6853, 0.6206], ["In", 0.9656, 0.3133, 0.6386], ["In", 0.0749, 0.5543, 0.8798], ["O", 0.676, 0.9933, 0.647], ["O", 0.185, 0.4793, 0.8059], ["In", 0.2096, 0.3293, 0.7845], ["O", 0.5773, 0.7304, 0.9131], ["N", 0.0891, 0.2435, 0.9202], ["O", 0.9013, 0.8647, 0.8596], ["In", 0.9976, 0.3477, 0.9384], ["Mg", 0.4952, 0.6688, 0.7614], ["N", 0.8809, 0.7959, 0.8027], ["In", 0.4046, 0.8167, 0.7987], ["Mg", 0.8633, 0.0156, 0.9438], ["N", 0.6575, 0.3182, 0.6053], ["O", 0.6729, 0.8369, 0.6035], ["O", 0.7006, 0.8471, 0.9619], ["O", 0.7285, 0.5587, 0.6567], ["Mg", 0.9215, 0.2483, 0.7317], ["O", 0.8416, 0.6615, 0.6027], ["N", 0.1972, 0.1947, 0.7095], ["O", 0.6944, 0.5067, 0.7631], ["Mg", 0.9868, 0.9906, 0.8263], ["In", 0.5515, 0.4792, 0.8601], ["In", 0.2002, 0.3396, 0.8855], ["O", 0.462, 0.116, 0.6724], ["O", 0.1028, 0.371, 0.7512], ["In", 0.0232, 0.8603, 0.9424], ["In", 0.4909, 0.3268, 0.621], ["In", 0.7699, 0.427, 0.6939], ["Mg", 0.0572, 0.9932, 0.8847], ["O", 0.6818, 0.3489, 0.9603], ["In", 0.2154, 0.0605, 0.7386], ["N", 0.7282, 0.5502, 0.8856], ["Mg", 0.3556, 0.5557, 0.8297], ["In", 0.1766, 0.6768, 0.6231], ["In", 0.8718, 0.6631, 0.8523], ["O", 0.8468, 0.8383, 0.6432], ["O", 0.8119, 0.3445, 0.7284], ["O", 0.0474, 0.7032, 0.6566], ["O", 0.3482, 0.7907, 0.914], ["Mg", 0.7112, 0.8562, 0.6666], ["N", 0.4223, 0.1442, 0.7516], ["Mg", 0.0501, 0.7473, 0.7287], ["O", 0.4126, 0.6237, 0.9701], ["N", 0.7923, 0.3171, 0.6587], ["O", 0.8504, 0.0553, 0.8166], ["In", 0.6402, 0.1579, 0.9408], ["O", 0.8435, 0.876, 0.6956], ["N", 0.3885, 0.3684, 0.6523], ["O", 0.3083, 0.196, 0.601], ["O", 0.033, 0.6261, 0.7598], ["O", 0.3918, 0.4501, 0.755], ["O", 0.2305, 0.8945, 0.7138], ["N", 0.2495, 0.5848, 0.709], ["O", 0.8786, 0.8822, 0.9165], ["In", 0.208, 0.1829, 0.9425], ["In", 0.818, 0.4857, 0.6273], ["O", 0.7064, 0.5059, 0.8273], ["Mg", 0.4253, 0.7435, 0.69], ["O", 0.0157, 0.1586, 0.6449], ["In", 0.2499, 0.4044, 0.7199], ["In", 0.0102, 0.0784, 0.6841], ["In", 0.6625, 0.8539, 0.8316], ["Mg", 0.6631, 0.1482, 0.6212], ["Mg", 0.7112, 0.3317, 0.8249], ["Mg", 0.3063, 0.9098, 0.9367], ["Mg", 0.8823, 0.1534, 0.8532], ["In", 0.3508, 0.216, 0.681], ["O", 0.5632, 0.6774, 0.8592], ["Mg", 0.7123, 0.7126, 0.9362], ["O", 0.8425, 0.1724, 0.6047], ["N", 0.0509, 0.6483, 0.844], ["O", 0.0709, 0.1586, 0.8589], ["O", 0.8388, 0.6706, 0.9588], ["In", 0.8675, 0.9107, 0.7701], ["O", 0.1648, 0.0271, 0.6597], ["Mg", 0.1445, 0.6012, 0.6775]]}, "structure_after_r2scan": {"lattice_angstrom": [[9.567, 5.524, 0.0], [-9.567, 5.524, 0.0], [0.0, 0.0, 49.55]], "sites_fractional": [["Ga", 0.9995, 0.5, 0.5671], ["Ga", 0.1684, 0.8353, 0.5667], ["Ga", 0.0009, 0.9983, 0.5657], ["Ga", 0.1685, 0.3328, 0.5588], ["Ga", 0.3378, 0.6669, 0.5686], ["Ga", 0.3317, 0.1674, 0.5664], ["Ga", 0.5043, 0.5023, 0.567], ["Ga", 0.6671, 0.8343, 0.5661], ["Ga", 0.5002, 0.0004, 0.5672], ["Ga", 0.6662, 0.332, 0.568], ["Ga", 0.8353, 0.6641, 0.5652], ["Ga", 0.8351, 0.1677, 0.5674], ["N", 0.169, 0.666, 0.5544], ["N", 0.3341, 0.0023, 0.5537], ["N", 0.1653, 0.1648, 0.552], ["N", 0.3368, 0.5006, 0.5535], ["N", 0.4998, 0.8329, 0.5533], ["N", 0.5004, 0.3343, 0.5537], ["N", 0.6686, 0.6674, 0.5532], ["N", 0.8353, 0.0022, 0.5536], ["N", 0.6694, 0.1673, 0.5537], ["N", 0.8336, 0.4966, 0.5532], ["N", 0.0011, 0.8326, 0.5528], ["N", 0.001, 0.3342, 0.5535], ["Ga", 0.1673, 0.6668, 0.5148], ["Ga", 0.3338, 0.0, 0.5143], ["Ga", 0.1666, 0.1645, 0.5127], ["Ga", 0.3363, 0.5028, 0.5134], ["Ga", 0.5, 0.8337, 0.5143], ["Ga", 0.5007, 0.3337, 0.5144], ["Ga", 0.6672, 0.6671, 0.514], ["Ga", 0.8332, 0.0003, 0.5142], ["Ga", 0.6666, 0.1667, 0.5145], ["Ga", 0.8328, 0.4991, 0.5141], ["Ga", 0.0003, 0.8329, 0.5138], ["Ga", 0.9977, 0.3334, 0.5134], ["N", 0.0, 0.5, 0.5009], ["N", 0.1667, 0.8333, 0.5009], ["N", 0.0, 0.0, 0.5009], ["N", 0.1667, 0.3333, 0.5009], ["N", 0.3333, 0.6667, 0.5009], ["N", 0.3333, 0.1667, 0.5009], ["N", 0.5, 0.5, 0.5009], ["N", 0.6667, 0.8333, 0.5009], ["N", 0.5, 0.0, 0.5009], ["N", 0.6667, 0.3333, 0.5009], ["N", 0.8333, 0.6667, 0.5009], ["N", 0.8333, 0.1667, 0.5009], ["Ga", 0.0, 0.5, 0.4614], ["Ga", 0.1667, 0.8333, 0.4614], ["Ga", 0.0, 0.0, 0.4614], ["Ga", 0.1667, 0.3333, 0.4614], ["Ga", 0.3333, 0.6667, 0.4614], ["Ga", 0.3333, 0.1667, 0.4614], ["Ga", 0.5, 0.5, 0.4614], ["Ga", 0.6667, 0.8333, 0.4614], ["Ga", 0.5, 0.0, 0.4614], ["Ga", 0.6667, 0.3333, 0.4614], ["Ga", 0.8333, 0.6667, 0.4614], ["Ga", 0.8333, 0.1667, 0.4614], ["N", 0.1667, 0.6667, 0.4485], ["N", 0.3333, 1.0, 0.4485], ["N", 0.1667, 0.1667, 0.4485], ["N", 0.3333, 0.5, 0.4485], ["N", 0.5, 0.8333, 0.4485], ["N", 0.5, 0.3333, 0.4485], ["N", 0.6667, 0.6667, 0.4485], ["N", 0.8333, 1.0, 0.4485], ["N", 0.6667, 0.1667, 0.4485], ["N", 0.8333, 0.5, 0.4485], ["N", 0.0, 0.8333, 0.4485], ["N", 1.0, 0.3333, 0.4485], ["Ga", 0.1667, 0.6667, 0.409], ["Ga", 0.3333, 1.0, 0.409], ["Ga", 0.1667, 0.1667, 0.409], ["Ga", 0.3333, 0.5, 0.409], ["Ga", 0.5, 0.8333, 0.409], ["Ga", 0.5, 0.3333, 0.409], ["Ga", 0.6667, 0.6667, 0.409], ["Ga", 0.8333, 1.0, 0.409], ["Ga", 0.6667, 0.1667, 0.409], ["Ga", 0.8333, 0.5, 0.409], ["Ga", 0.0, 0.8333, 0.409], ["Ga", 1.0, 0.3333, 0.409], ["N", 0.0, 0.5, 0.3961], ["N", 0.1667, 0.8333, 0.3961], ["N", 0.0, 0.0, 0.3961], ["N", 0.1667, 0.3333, 0.3961], ["N", 0.3333, 0.6667, 0.3961], ["N", 0.3333, 0.1667, 0.3961], ["N", 0.5, 0.5, 0.3961], ["N", 0.6667, 0.8333, 0.3961], ["N", 0.5, 0.0, 0.3961], ["N", 0.6667, 0.3333, 0.3961], ["N", 0.8333, 0.6667, 0.3961], ["N", 0.8333, 0.1667, 0.3961], ["Ga", 0.0, 0.5, 0.3566], ["Ga", 0.1667, 0.8333, 0.3566], ["Ga", 0.0, 0.0, 0.3566], ["Ga", 0.1667, 0.3333, 0.3566], ["Ga", 0.3333, 0.6667, 0.3566], ["Ga", 0.3333, 0.1667, 0.3566], ["Ga", 0.5, 0.5, 0.3566], ["Ga", 0.6667, 0.8333, 0.3566], ["Ga", 0.5, 0.0, 0.3566], ["Ga", 0.6667, 0.3333, 0.3566], ["Ga", 0.8333, 0.6667, 0.3566], ["Ga", 0.8333, 0.1667, 0.3566], ["N", 0.1667, 0.6667, 0.3437], ["N", 0.3333, 1.0, 0.3437], ["N", 0.1667, 0.1667, 0.3437], ["N", 0.3333, 0.5, 0.3437], ["N", 0.5, 0.8333, 0.3437], ["N", 0.5, 0.3333, 0.3437], ["N", 0.6667, 0.6667, 0.3437], ["N", 0.8333, 1.0, 0.3437], ["N", 0.6667, 0.1667, 0.3437], ["N", 0.8333, 0.5, 0.3437], ["N", 0.0, 0.8333, 0.3437], ["N", 1.0, 0.3333, 0.3437], ["H", 0.3333, 1.0, 0.3231], ["H", 0.1667, 0.1667, 0.3231], ["H", 0.3333, 0.5, 0.3231], ["H", 0.5, 0.8333, 0.3231], ["H", 0.6667, 0.6667, 0.3231], ["H", 0.6667, 0.1667, 0.3231], ["H", 0.8333, 0.5, 0.3231], ["H", 0.0, 0.8333, 0.3231], ["H", 1.0, 0.3333, 0.3231], ["Ga", 0.0085, 0.5002, 0.0], ["Ga", 0.1659, 0.8327, 0.9996], ["Ga", 0.9965, 0.9988, 0.0022], ["Ga", 0.1734, 0.3245, 0.0029], ["Ga", 0.3396, 0.661, 0.0015], ["Ga", 0.3313, 0.1808, 0.0022], ["Ga", 0.4841, 0.505, 0.999], ["Ga", 0.6673, 0.8358, 0.9992], ["Ga", 0.4954, 0.9987, 0.9982], ["Ga", 0.6676, 0.3366, 0.998], ["Ga", 0.8307, 0.6655, 0.9986], ["Ga", 0.8291, 0.1674, 0.9959], ["N", 0.1741, 0.6694, 0.0126], ["N", 0.331, 0.0073, 0.0117], ["N", 0.1594, 0.1572, 0.0164], ["N", 0.3248, 0.4922, 0.0164], ["N", 0.5016, 0.836, 0.0132], ["N", 0.5049, 0.3439, 0.012], ["N", 0.6628, 0.6643, 0.0112], ["N", 0.831, 0.003, 0.0126], ["N", 0.6645, 0.1685, 0.0116], ["N", 0.8372, 0.502, 0.0117], ["N", 0.9957, 0.8294, 0.0126], ["N", 0.0024, 0.3279, 0.0114], ["Ga", 0.168, 0.667, 0.0521], ["Ga", 0.3335, 0.001, 0.0517], ["Ga", 0.1657, 0.1654, 0.0544], ["Ga", 0.3328, 0.4993, 0.0543], ["Ga", 0.5009, 0.8346, 0.0522], ["Ga", 0.502, 0.3357, 0.0519], ["Ga", 0.6662, 0.6664, 0.0516], ["Ga", 0.8325, 0.0013, 0.0519], ["Ga", 0.6666, 0.1668, 0.0512], ["Ga", 0.8335, 0.5003, 0.0515], ["Ga", 0.9993, 0.8325, 0.0522], ["Ga", 0.9995, 0.3315, 0.0516], ["N", 0.0, 0.5, 0.0653], ["N", 0.1667, 0.8333, 0.0653], ["N", 0.0, 0.0, 0.0653], ["N", 0.1667, 0.3333, 0.0653], ["N", 0.3333, 0.6667, 0.0653], ["N", 0.3333, 0.1667, 0.0653], ["N", 0.5, 0.5, 0.0653], ["N", 0.6667, 0.8333, 0.0653], ["N", 0.5, 0.0, 0.0653], ["N", 0.6667, 0.3333, 0.0653], ["N", 0.8333, 0.6667, 0.0653], ["N", 0.8333, 0.1667, 0.0653], ["Ga", 0.0, 0.5, 0.1048], ["Ga", 0.1667, 0.8333, 0.1048], ["Ga", 0.0, 0.0, 0.1048], ["Ga", 0.1667, 0.3333, 0.1048], ["Ga", 0.3333, 0.6667, 0.1048], ["Ga", 0.3333, 0.1667, 0.1048], ["Ga", 0.5, 0.5, 0.1048], ["Ga", 0.6667, 0.8333, 0.1048], ["Ga", 0.5, 0.0, 0.1048], ["Ga", 0.6667, 0.3333, 0.1048], ["Ga", 0.8333, 0.6667, 0.1048], ["Ga", 0.8333, 0.1667, 0.1048], ["N", 0.1667, 0.6667, 0.1178], ["N", 0.3333, 1.0, 0.1178], ["N", 0.1667, 0.1667, 0.1178], ["N", 0.3333, 0.5, 0.1178], ["N", 0.5, 0.8333, 0.1178], ["N", 0.5, 0.3333, 0.1178], ["N", 0.6667, 0.6667, 0.1178], ["N", 0.8333, 1.0, 0.1178], ["N", 0.6667, 0.1667, 0.1178], ["N", 0.8333, 0.5, 0.1178], ["N", 0.0, 0.8333, 0.1178], ["N", 1.0, 0.3333, 0.1178], ["Ga", 0.1667, 0.6667, 0.1572], ["Ga", 0.3333, 1.0, 0.1572], ["Ga", 0.1667, 0.1667, 0.1572], ["Ga", 0.3333, 0.5, 0.1572], ["Ga", 0.5, 0.8333, 0.1572], ["Ga", 0.5, 0.3333, 0.1572], ["Ga", 0.6667, 0.6667, 0.1572], ["Ga", 0.8333, 1.0, 0.1572], ["Ga", 0.6667, 0.1667, 0.1572], ["Ga", 0.8333, 0.5, 0.1572], ["Ga", 0.0, 0.8333, 0.1572], ["Ga", 1.0, 0.3333, 0.1572], ["N", 0.0, 0.5, 0.1702], ["N", 0.1667, 0.8333, 0.1702], ["N", 0.0, 0.0, 0.1702], ["N", 0.1667, 0.3333, 0.1702], ["N", 0.3333, 0.6667, 0.1702], ["N", 0.3333, 0.1667, 0.1702], ["N", 0.5, 0.5, 0.1702], ["N", 0.6667, 0.8333, 0.1702], ["N", 0.5, 0.0, 0.1702], ["N", 0.6667, 0.3333, 0.1702], ["N", 0.8333, 0.6667, 0.1702], ["N", 0.8333, 0.1667, 0.1702], ["Ga", 0.0, 0.5, 0.2097], ["Ga", 0.1667, 0.8333, 0.2097], ["Ga", 0.0, 0.0, 0.2097], ["Ga", 0.1667, 0.3333, 0.2097], ["Ga", 0.3333, 0.6667, 0.2097], ["Ga", 0.3333, 0.1667, 0.2097], ["Ga", 0.5, 0.5, 0.2097], ["Ga", 0.6667, 0.8333, 0.2097], ["Ga", 0.5, 0.0, 0.2097], ["Ga", 0.6667, 0.3333, 0.2097], ["Ga", 0.8333, 0.6667, 0.2097], ["Ga", 0.8333, 0.1667, 0.2097], ["N", 0.1667, 0.6667, 0.2226], ["N", 0.3333, 1.0, 0.2226], ["N", 0.1667, 0.1667, 0.2226], ["N", 0.3333, 0.5, 0.2226], ["N", 0.5, 0.8333, 0.2226], ["N", 0.5, 0.3333, 0.2226], ["N", 0.6667, 0.6667, 0.2226], ["N", 0.8333, 1.0, 0.2226], ["N", 0.6667, 0.1667, 0.2226], ["N", 0.8333, 0.5, 0.2226], ["N", 0.0, 0.8333, 0.2226], ["N", 1.0, 0.3333, 0.2226], ["H", 0.3333, 1.0, 0.2432], ["H", 0.1667, 0.1667, 0.2432], ["H", 0.3333, 0.5, 0.2432], ["H", 0.5, 0.8333, 0.2432], ["H", 0.6667, 0.6667, 0.2432], ["H", 0.6667, 0.1667, 0.2432], ["H", 0.8333, 0.5, 0.2432], ["H", 0.0, 0.8333, 0.2432], ["H", 1.0, 0.3333, 0.2432], ["In", 0.2556, 0.1894, 0.8346], ["N", 0.1583, 0.1427, 0.7942], ["Mg", 0.22, 0.8463, 0.8443], ["O", 0.8829, 0.6377, 0.7075], ["Mg", 0.0119, 0.4715, 0.8166], ["In", 0.3524, 0.5212, 0.6337], ["O", 0.3776, 0.4008, 0.8251], ["O", 0.5411, 0.1725, 0.8327], ["In", 0.4298, 0.097, 0.7954], ["O", 0.0145, 0.0215, 0.9649], ["In", 0.2873, 0.9335, 0.6738], ["O", 0.0337, 0.8918, 0.7522], ["In", 0.5573, 0.048, 0.8671], ["O", 0.2155, 0.0131, 0.8589], ["O", 0.5168, 0.5176, 0.6048], ["O", 0.3917, 0.8484, 0.8557], ["Mg", 0.8483, 0.0002, 0.6214], ["O", 0.8699, 0.1376, 0.6977], ["Mg", 0.9924, 0.8281, 0.6198], ["N", 0.4744, 0.9744, 0.9605], ["In", 0.0544, 0.7822, 0.7898], ["Mg", 0.8823, 0.7302, 0.6727], ["In", 0.7711, 0.1341, 0.7846], ["In", 0.4867, 0.7956, 0.9454], ["Mg", 0.5114, 0.3641, 0.7466], ["Mg", 0.8605, 0.5116, 0.9478], ["Mg", 0.7364, 0.939, 0.7226], ["N", 0.8219, 0.1671, 0.957], ["O", 0.1497, 0.8198, 0.9631], ["O", 0.0156, 0.501, 0.9636], ["O", 0.5237, 0.6779, 0.6631], ["O", 0.3009, 0.297, 0.9744], ["O", 0.1547, 0.8313, 0.6036], ["N", 0.2238, 0.5212, 0.8675], ["O", 0.5772, 0.4426, 0.7083], ["Mg", 0.176, 0.5891, 0.7471], ["O", 0.1513, 0.4836, 0.6482], ["O", 0.3598, 0.2976, 0.8767], ["In", 0.3959, 0.7039, 0.8851], ["O", 0.5087, 0.0003, 0.6036], ["Mg", 0.8383, 0.4544, 0.7598], ["O", 0.5531, 0.0107, 0.782], ["N", 0.3479, 0.6666, 0.6066], ["N", 0.1948, 0.0136, 0.918], ["N", 0.5154, 0.71, 0.8025], ["Mg", 0.3476, 0.1239, 0.8899], ["In", 0.7056, 0.3782, 0.8946], ["N", 0.9088, 0.451, 0.9105], ["N", 0.8495, 0.0708, 0.7534], ["Mg", 0.5477, 0.5187, 0.6743], ["Mg", 0.1617, 0.1279, 0.6284], ["In", 0.437, 0.9618, 0.7367], ["O", 0.8841, 0.3376, 0.8474], ["O", 0.6783, 0.7586, 0.7453], ["N", 0.2609, 0.8893, 0.8037], ["O", 0.3633, 0.7499, 0.755], ["O", 0.9946, 0.4896, 0.6048], ["Mg", 0.518, 0.8503, 0.6214], ["O", 0.8331, 0.3474, 0.7929], ["Mg", 0.7196, 0.8144, 0.8849], ["Mg", 0.6872, 0.6056, 0.7951], ["N", 0.5501, 0.1666, 0.9013], ["In", 0.6731, 0.1107, 0.6816], ["N", 0.5579, 0.9318, 0.7065], ["N", 0.7045, 0.9837, 0.8674], ["O", 0.0104, 0.9997, 0.6025], ["Mg", 0.7255, 0.6277, 0.7293], ["O", 0.3074, 0.773, 0.6594], ["Mg", 0.6913, 0.6813, 0.6203], ["In", 0.9645, 0.3057, 0.6402], ["In", 0.0297, 0.5176, 0.8742], ["O", 0.6751, 0.9914, 0.6468], ["O", 0.196, 0.5142, 0.8034], ["In", 0.2101, 0.3533, 0.7841], ["O", 0.5644, 0.7265, 0.9132], ["N", 0.077, 0.2385, 0.9183], ["O", 0.8855, 0.8608, 0.8596], ["In", 0.9849, 0.3443, 0.936], ["Mg", 0.4899, 0.6686, 0.7604], ["N", 0.8755, 0.7912, 0.803], ["In", 0.3841, 0.7979, 0.7961], ["Mg", 0.8559, 0.0139, 0.9434], ["N", 0.6626, 0.3239, 0.6061], ["O", 0.6748, 0.836, 0.6031], ["O", 0.6949, 0.8478, 0.9621], ["O", 0.7174, 0.5494, 0.6571], ["Mg", 0.9178, 0.2474, 0.731], ["O", 0.838, 0.6602, 0.6024], ["N", 0.1914, 0.1915, 0.7135], ["O", 0.6923, 0.5085, 0.7621], ["Mg", 0.9616, 0.9798, 0.826], ["In", 0.5333, 0.4753, 0.8571], ["In", 0.1892, 0.3334, 0.8834], ["O", 0.4694, 0.1317, 0.6761], ["O", 0.0957, 0.3782, 0.7507], ["In", 0.0134, 0.8571, 0.9415], ["In", 0.4935, 0.3265, 0.6226], ["In", 0.7634, 0.4256, 0.6928], ["Mg", 0.0431, 0.9898, 0.8835], ["O", 0.6777, 0.3489, 0.9603], ["In", 0.2038, 0.095, 0.7522], ["N", 0.7096, 0.5605, 0.8837], ["Mg", 0.3506, 0.5628, 0.8305], ["In", 0.1739, 0.6735, 0.6223], ["In", 0.8582, 0.6643, 0.8496], ["O", 0.8427, 0.8332, 0.6434], ["O", 0.8058, 0.3417, 0.7271], ["O", 0.013, 0.6654, 0.6525], ["O", 0.3363, 0.7821, 0.9168], ["Mg", 0.7071, 0.8538, 0.6668], ["N", 0.4174, 0.1452, 0.7536], ["Mg", 0.0499, 0.7592, 0.7288], ["O", 0.4188, 0.6218, 0.9714], ["N", 0.7901, 0.3115, 0.6591], ["O", 0.831, 0.0471, 0.8161], ["In", 0.6332, 0.1542, 0.9416], ["O", 0.8351, 0.8673, 0.6963], ["N", 0.3802, 0.3612, 0.6533], ["O", 0.3107, 0.1943, 0.6021], ["O", 0.0287, 0.6296, 0.7597], ["O", 0.3865, 0.4523, 0.7545], ["O", 0.2357, 0.8741, 0.7139], ["N", 0.2421, 0.5811, 0.7073], ["O", 0.8662, 0.8775, 0.9164], ["In", 0.1962, 0.1786, 0.941], ["In", 0.8283, 0.4918, 0.6282], ["O", 0.6881, 0.4977, 0.8262], ["Mg", 0.4166, 0.7408, 0.6889], ["O", 0.0144, 0.1509, 0.6467], ["In", 0.2407, 0.4032, 0.719], ["In", 0.0094, 0.0697, 0.6862], ["In", 0.6392, 0.8564, 0.8319], ["Mg", 0.6681, 0.1523, 0.6212], ["Mg", 0.7236, 0.339, 0.8258], ["Mg", 0.2995, 0.9111, 0.9365], ["Mg", 0.8775, 0.1547, 0.8513], ["In", 0.3468, 0.2206, 0.6849], ["O", 0.5333, 0.6688, 0.8584], ["Mg", 0.7025, 0.7119, 0.9364], ["O", 0.8463, 0.1714, 0.6051], ["N", 0.0366, 0.6491, 0.8406], ["O", 0.0608, 0.1526, 0.8563], ["O", 0.8312, 0.6686, 0.959], ["In", 0.8617, 0.9078, 0.7703], ["O", 0.1649, 0.0221, 0.6623], ["Mg", 0.133, 0.5983, 0.6764]]}, "definitions": "The barrier for holes is the channel's valence edge less the insulator's, and that for electrons is the insulator's conduction edge less the channel's. By our own rule, the glass's valence edge passes over one filled level for every 20 anions, which in oxides usually puts it 0.2 to 0.7 eV under the highest, and with nitrogen can put it further. Its conduction edge passes over up to as many empty levels that are spread over fewer than ten atoms.", "run_times": ["r²SCAN and HSE06 on the channel's crystal (4 atoms): 11 s on 16 vCPUs (Intel Xeon).", "melt, quench and vibrations of the glass with PET-MAD, 6 runs (129 atoms): 2,759 to 9,481 s each on 4 vCPUs (AMD EPYC).", "r²SCAN relaxation of the glass in the DFT code, with no result, 2 runs: 145 to 755 s each on 16 vCPUs (AMD EPYC).", "r²SCAN relaxation of the glass in the DFT code, 4 runs (129 atoms): 203 to 633 s each on 16 vCPUs (AMD EPYC, Intel Xeon).", "levels of the glass in the DFT code, once with HSE06 and twice with dielectric-dependent PBE0, 4 runs (129 atoms): 451 to 927 s each on 16 vCPUs (AMD EPYC, Intel Xeon).", "melt and quench of the insulator on the channel with PET-MAD, 10 runs (314 atoms): 1,053 to 3,065 s each on 16 vCPUs (AMD EPYC, Intel Xeon).", "r²SCAN relaxation of the stack in the DFT code, 10 runs (404 atoms): 424 to 1,128 s each on 16 vCPUs (AMD EPYC, Intel Xeon)."]}